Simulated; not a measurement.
{"formula": "Ca3PI3", "space_group": "I4_132", "property": "surface energy and band edges", "of": {"face": "(1 1 0)", "termination": "half a plane of Ca2I4, with PI3 at 2.12 Å beneath it as cut"}, "method": {"name": "r²SCAN+rVV10 on a slab, with HSE06 for the band edges that are marked so", "program": "dft", "known_error": "In our tests on ten faces, ionisation energies were on average 0.4 eV off in HSE06 and 0.8 in r²SCAN, and up to 1.1 and 1.7 too low (MgO), and seven faces' affinities 0.3 and 0.4 eV off on average, and up to 0.9 and 1.2; the surface energy is untested."}, "notes": ["The band edges are the crystal's own, and leave out the face's states in the gap.", "The cut leaves half of one plane on each side, and a face that ends in a whole plane can have very different values.", "The cut breaks 7.5 Ca–I (3.15 to 3.28 Å) and 1.9 Ca–P (2.87 Å) bonds per nm², for the two new faces together.", "The slab is bare and stoichiometric. A learned potential (PET-OMat) chose its cut and starting positions, from which r²SCAN+rVV10 relaxed it, with its middle held. A reconstruction may have been missed.", "The values leave out spin–orbit coupling.", "The remaining notes are on the crystal's structure and ground state.", "The gap in r²SCAN+rVV10 is typically 20 to 30% too narrow, by our tests."], "caution": "Some of these results are doubtful; see the notes after them.", "values": {"surface_energy_J_per_m2": 0.41, "ionisation_energy_eV": 5.33, "electron_affinity_eV": 2.95, "ionisation_energy_hse06_eV": 5.6, "electron_affinity_hse06_eV": 2.7, "gap_at_face_eV": 2.16, "filled_surface_states_above_valence_top_eV": 0.22, "tensile_surface_stress_averaged_over_directions_N_per_m": 0.0, "outer_atoms_move_out_from_slab_middle_A": {"I": {"least": 0.04, "greatest": 0.51}, "Ca": -0.34}}, "structure": {"cell": {"a": 12.262}, "sites": [["Ca", "24g", 0.125, 0.1083, 0.3583], ["P", "8a", 0.125, 0.125, 0.125], ["I", "24h", 0.125, 0.3803, 0.8697]], "relaxed_in": "r²SCAN+rVV10", "starting_structure": "a measured one from the Crystallography Open Database", "slab": {"atoms": 84, "thickness_A": 26.0, "surface_cell": {"a": 10.62, "b": 10.62, "gamma": 109.5}}}, "ground_state": {"method": "r²SCAN+rVV10", "program": "dft", "energy_above_hull_meV_per_atom": 0, "magnetic_order": "none"}, "notes_on_the_results": {"notes": ["Relaxing moves I atoms by up to 1.0 Å, so the values are of a face that has rearranged, and may no longer end as it was cut."]}, "run_times": {"this_property": ["The learned potential PET-OMat, first guess at the structure, which DFT may not use (28 atoms): 8 s on 4 vCPUs (AMD EPYC).", "The learned potential PET-OMat, screening and relaxations of candidate slabs, 3 runs (at most 128 atoms): from 89 s (1 face) to 3.8 min (8 faces) on 16 vCPUs, summing to 8.2 min.", "r²SCAN+rVV10 relaxation in a fixed cell, 8 runs (cell with vacuum): from 33 s (56 atoms, 4 k-points, 6 steps) to 2.3 min (84 atoms, 2 k-points, 5 steps) on 16 vCPUs, summing to 13 min.", "r²SCAN+rVV10 single point, 11 runs (cell with vacuum): from 17 s (56 atoms, 4 k-points) to 2.9 min (140 atoms, 2 k-points) on 16 vCPUs, summing to 14 min.", "r²SCAN+rVV10 single point, 4 runs: from 40 s (28 atoms, 16 k-points) to 72 s (28 atoms, 14 k-points) on 4 vCPUs (Intel Xeon), summing to 3.6 min.", "r²SCAN+rVV10 single point with band energies, 4 runs (cell with vacuum): from 2.3 min (84 atoms, 4 k-points, bands at 12 k-points) to 5.2 min (140 atoms, 2 k-points, bands at 8 k-points) on 16 vCPUs, summing to 16 min.", "r²SCAN+rVV10 single point with band energies, 2 runs (28 atoms, bands at 1 k-point): 27 s (2×2×2 k-mesh) and 47 s (3×3×3 k-mesh) on 4 vCPUs (Intel Xeon).", "HSE06 single point (28 atoms, 3×3×3 k-mesh): 83 s on 32 vCPUs (Intel Xeon).", "HSE06 single point, 4 runs (cell with vacuum): from 39 s (56 atoms, 1 k-point) to 3.7 min (84 atoms, 1 k-point) on 16 vCPUs, summing to 8.4 min.", "Together these used 17 vCPU-hours.", "These runs were for 4 cuts of its faces together."]}}